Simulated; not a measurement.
{"formula": "MgZr2C", "space_group": "R-3m", "property": "Bader charges", "method": {"name": "r²SCAN, with Bader's analysis of the density", "program": "our DFT code", "known_error": "In our tests on over 100 crystals, our DFT code's and VASP's mean charges of an element differed by 0.01 e in the median, and by about 0.3 e at most, in perchlorates, where our DFT code's match a calculation with all the electrons."}, "notes": ["A Bader charge is not an oxidation state: in a salt it's usually smaller, and in an alloy it also counts how the atoms share the space.", "Our own script averages the atoms' charges, and gives any maximum of the density on a bond between two like atoms of a non-metal or metalloid to those atoms.", "Electrons between the atoms, as in an electride, count as an atom's unless the density has a maximum there."], "structure": {"cell": {"a": 3.326, "c": 23.624}, "sites": [["Mg", "3a", 0, 0, 0], ["Zr", "6c", 0, 0, 0.2195], ["C", "3b", 0, 0, 0.5]], "relaxed_in": "r²SCAN", "starting_structure": "a calculated one from the Alexandria database"}, "values": {"mean_charges_e": {"Mg": 0.66, "Zr": 0.83, "C": -2.33}, "mean_basin_volumes_Å3": {"Mg": 16.2, "Zr": 21.9, "C": 15.5}}, "ground_state": {"method": "r²SCAN", "program": "our DFT code", "energy_above_hull_meV_per_atom": 0, "magnetic_order": "none"}, "run_times": {"this_property": ["Our DFT code, r²SCAN single point with Bader charges (4 atoms, 3,200 k-points): 2.1 min on 4 vCPUs (Intel Xeon)."]}}